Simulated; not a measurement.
{"formula": "Ba2ZrSnO6", "space_group": "Fm-3m", "property": "Bader charges", "method": {"name": "r²SCAN, with Bader's analysis of the density", "program": "our DFT code", "known_error": "In our tests on over 100 crystals, our DFT code's and VASP's mean charges of an element differed by 0.01 e in the median, and by about 0.3 e at most, in perchlorates, where our DFT code's match a calculation with all the electrons."}, "notes": ["A Bader charge is not an oxidation state: in a salt it's usually smaller, and in an alloy it also counts how the atoms share the space.", "Our own script averages the atoms' charges, and gives any maximum of the density on a bond between two like atoms of a non-metal or metalloid to those atoms.", "The values leave out spin–orbit coupling.", "The remaining notes are on the crystal's structure and ground state.", "The gap in r²SCAN is typically 20 to 30% too narrow, by our tests."], "structure": {"cell": {"a": 8.332}, "sites": [["Ba", "8c", 0.25, 0.25, 0.25], ["Zr", "4a", 0, 0, 0], ["Sn", "4b", 0.5, 0.5, 0.5], ["O", "24e", 0.2514, 0, 0]], "relaxed_in": "r²SCAN", "starting_structure": "a calculated one from the Materials Project"}, "values": {"mean_charges_e": {"Ba": 1.58, "Zr": 2.64, "Sn": 2.56, "O": -1.39}, "mean_basin_volumes_Å3": {"Ba": 22.1, "Zr": 9.8, "Sn": 9.6, "O": 13.5}}, "ground_state": {"method": "r²SCAN", "program": "our DFT code", "energy_above_hull_meV_per_atom": 0, "magnetic_order": "none"}, "run_times": {"this_property": ["Our DFT code, r²SCAN single point with Bader charges (10 atoms, 7×7×7 k-mesh): 6 s on 4 vCPUs (AMD EPYC)."]}}